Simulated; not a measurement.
{"material": "amorphous SiO₂/largely crystalline HfO₂ with an oxide layer of 50% Ga and 50% Y", "family": "dipole layers between amorphous silica and largely crystalline hafnia", "design": {"dopant": "Ga", "codopant": "Y", "share": 50}, "added_cations_1e14_per_cm2": {"Ga": 3.63, "Y": 3.63}, "method": "Learned potentials made this structure. NEP89 quenched the two films, and PET-MAD relaxed them, and then, with every mass set to 25 u, melted the middle of the stack at 5000 K, held it at 3200 K for 4.5 ps, cooled it to 1400 K in 9 ps and then to 100 K, and relaxed it. r²SCAN at 500 eV (PAW, Γ point, dipole correction) then relaxed it for up to 12 steps, towards 0.12 eV/Å. Atoms tagged 0 stayed where the potentials put them, and those tagged 2 moved as one body. The undoped stacks' and crystalline oxides' values were calculated beforehand in the DFT code, with the same PAW files. A threshold shift is the vacuum step of a blank, which is the same stack with a layer of HfO₂, less this stack's.", "check_against_measurements": "This method missed its check: for six elements, differences between mean shifts were 0.32 V off, where 0.25 was allowed and predicting no change gives 0.44. That supports a large change's direction, and not its size. The other quantities are unchecked. No measured shift was compared for Ga. Measured with Y alone, in other stacks: −0.14 V for 0.1 nm of its oxide, and −0.22 V for 0.7 nm (Zheng et al., IEEE Transactions on Electron Devices, 2022).", "limits": "There is no silicon channel, gate metal or fixed charge, and the layer was put at the interface by hand. The potentials have no explicit long-range electrostatics. PET-MAD's energies favour large dipoles more than r²SCAN's do, so it probably exaggerates differences between layers. The slab's free faces can set its gap. The melt's height is fixed by an assumed volume for each oxide, which the added thickness mostly repeats.", "note": "This is one small glass. Its step scatters from glass to glass by 0.6 to 1.2 V, depending on the layer, so only the mean of many is a prediction. A state's shares are as the DFT code divides it among the atoms, and another division would give other shares.", "zero_of_the_shifts": "The blank only adds HfO₂ to HfO₂, which should shift nothing, yet its vacuum step lies 0.26 ± 0.05 V from that of the stack with no layer, for an unknown cause. So the zero of these shifts is unsure by about that much, and those from the blank were mostly more negative than the measured ones. This layer's mean shift is negative from the blank and positive from the stack with no layer, so the calculation doesn't show which way it moves a threshold.", "threshold_shift_of_all_cells_V": {"mean": -0.249, "standard_error": 0.071, "cells": 126, "mean_from_the_stack_with_no_layer": 0.009}, "r2SCAN": {"vacuum_step_hafnia_less_silica_eV": -2.562, "slab_gap_eV": 3.352, "highest_filled_state_shares": {"Si": 0.03, "O": 0.94, "Hf": 0.0, "Y": 0.03, "Ga": 0.0}, "lowest_empty_state_shares": {"Si": 0.0, "O": 0.4, "Hf": 0.6, "Y": 0.0, "Ga": 0.0}, "threshold_shift_V": 1.166, "largest_force_left_eV_per_angstrom": 0.577, "dopants": {"Ga": {"effective_coordination_number": 3.91, "oxygen_bond_angstrom": 1.871, "share_of_its_oxygens_on_Si": 0.57, "share_of_its_oxygens_on_Hf": 0.43}, "Y": {"effective_coordination_number": 5.18, "oxygen_bond_angstrom": 2.251, "share_of_its_oxygens_on_Si": 0.45, "share_of_its_oxygens_on_Hf": 0.68}}, "Si_O_Si_bridges": 39, "oxygens_on_one_Si": 18, "O_O_bonds": 0}, "structure_from_the_learned_potentials": {"cell_angstrom": [10.5, 10.5, 29.0], "elements": "Si O O Si O O O O O O O O O O Si O O O O Si O Si O Si O O O Si O O Si O Si Si O O O O O Si O O Si Si Si Si Si O O O O O O Si Si O O O Si Si Si Si O O O O O O Si Si O O O O Hf O O Hf Hf O O Hf O O O O O Hf Hf O O Hf Hf O O Hf O O O O O Hf O O O Hf Hf Hf O O Hf O O O Hf O O O O O O O O Hf O Hf Hf Hf Hf O O O O O O O O Hf Hf Hf Hf O O O O Y O Y Y Ga O O O O O Ga O Ga Ga Y O O O O", "tags": "10011111001101001000000010101101100110010001010000011001001111001111100122122122222111111222112121112121222112121222112211221121211122121222111111111111111111111111", "positions_angstrom": [[5.43, 5.187, 9.951], [6.033, 1.217, 6.368], [3.886, 8.082, 8.683], [3.692, 2.881, 11.168], [1.149, 5.664, 14.028], [0.029, 7.148, 11.976], [9.841, 0.328, 10.217], [6.817, 4.548, 10.462], [4.447, 2.524, 8.094], [1.002, 2.716, 5.331], [2.802, 2.009, 10.11], [7.529, 2.133, 11.045], [8.086, 0.843, 8.053], [1.287, 7.931, 9.682], [3.244, 1.565, 8.624], [6.092, 9.52, 7.9], [4.911, 1.904, 11.588], [9.304, 9.105, 8.102], [6.905, 5.936, 6.096], [1.547, 9.244, 5.934], [5.449, 5.414, 8.346], [9.769, 4.477, 8.563], [0.288, 3.91, 7.463], [2.596, 6.413, 6.058], [6.68, 0.097, 12.307], [10.462, 9.365, 5.655], [7.754, 9.439, 10.166], [6.982, 0.121, 7.07], [2.706, 1.842, 17.647], [4.201, 4.2, 10.413], [2.14, 1.703, 5.946], [9.068, 4.151, 11.873], [6.078, 1.863, 14.95], [4.805, 9.402, 8.871], [7.857, 9.764, 6.001], [8.838, 3.354, 9.266], [4.198, 6.2, 13.97], [8.753, 5.523, 7.873], [1.642, 5.239, 5.459], [1.476, 8.259, 16.292], [5.622, 3.816, 6.195], [9.032, 7.354, 6.039], [8.516, 5.862, 6.309], [6.42, 1.689, 12.085], [4.952, 2.414, 6.543], [10.447, 0.29, 11.75], [9.152, 8.893, 6.467], [4.192, 6.049, 6.038], [2.104, 0.169, 5.394], [2.278, 7.878, 5.352], [9.487, 4.816, 5.448], [1.052, 9.565, 11.714], [2.213, 0.564, 13.752], [5.515, 5.344, 6.711], [2.284, 7.912, 8.435], [5.192, 9.44, 10.438], [2.138, 6.531, 7.612], [2.01, 1.713, 7.582], [8.771, 10.24, 9.146], [1.256, 7.996, 11.278], [2.882, 9.669, 14.118], [8.119, 3.618, 10.695], [3.814, 0.082, 8.462], [1.738, 9.137, 7.538], [0.218, 5.047, 9.752], [0.347, 1.836, 12.159], [5.183, 6.549, 10.725], [2.547, 7.164, 11.766], [6.581, 9.335, 11.254], [0.465, 4.179, 5.873], [3.65, 2.209, 5.596], [6.556, 8.18, 12.39], [7.346, 10.083, 23.603], [2.098, 3.072, 23.62], [9.209, 8.3, 19.865], [2.098, 10.076, 23.608], [4.542, 6.569, 23.669], [4.487, 8.543, 19.682], [5.97, 3.072, 22.129], [9.786, 3.076, 23.666], [7.346, 3.079, 23.596], [0.725, 10.077, 22.136], [9.787, 6.579, 23.66], [1.762, 9.534, 17.177], [8.322, 8.999, 18.261], [5.953, 9.792, 20.078], [4.11, 3.036, 20.064], [3.607, 10.375, 17.288], [7.449, 4.921, 19.23], [2.098, 6.579, 23.619], [4.542, 3.067, 23.664], [0.728, 3.078, 22.145], [4.041, 5.116, 19.774], [1.171, 2.582, 14.93], [10.111, 4.827, 21.851], [6.78, 10.066, 17.396], [2.134, 8.324, 21.657], [5.576, 6.581, 20.098], [3.245, 10.259, 19.44], [0.86, 2.56, 19.954], [7.382, 8.326, 21.652], [8.455, 2.889, 16.826], [10.109, 8.328, 21.845], [5.56, 4.553, 18.555], [2.137, 4.829, 21.664], [8.64, 8.327, 23.234], [3.39, 1.319, 23.242], [9.6, 1.546, 19.365], [2.595, 4.51, 18.396], [7.384, 4.834, 21.647], [2.734, 1.723, 19.729], [4.541, 10.069, 23.667], [7.119, 8.555, 16.045], [9.787, 10.077, 23.659], [8.637, 1.327, 23.231], [7.381, 1.328, 21.645], [10.33, 2.149, 17.573], [8.331, 6.634, 19.154], [10.11, 1.33, 21.847], [4.854, 1.32, 21.845], [0.172, 7.586, 17.023], [6.605, 2.373, 13.515], [4.86, 4.823, 21.854], [3.39, 8.319, 23.242], [8.044, 1.16, 17.902], [4.448, 7.303, 12.404], [8.638, 4.827, 23.234], [1.387, 6.242, 18.279], [5.972, 10.073, 22.134], [8.462, 3.236, 19.452], [6.746, 0.432, 15.337], [0.295, 4.898, 17.236], [2.134, 1.332, 21.657], [4.858, 8.321, 21.851], [1.521, 8.581, 14.633], [7.347, 6.578, 23.613], [0.333, 6.941, 19.876], [0.728, 6.578, 22.142], [5.976, 6.573, 22.139], [3.393, 4.82, 23.247], [1.365, 3.315, 16.864], [3.102, 6.88, 19.32], [7.997, 4.854, 17.266], [4.971, 8.907, 17.797], [9.029, 2.425, 15.045], [4.6, 3.137, 17.152], [5.248, 1.033, 17.553], [0.583, 4.719, 11.765], [7.724, 9.258, 14.084], [0.173, 7.189, 13.824], [4.442, 1.986, 14.981], [3.826, 9.096, 12.983], [6.52, 2.964, 16.07], [3.039, 4.1, 15.793], [9.525, 0.006, 13.14], [2.769, 5.72, 14.951], [10.195, 10.143, 19.993], [10.266, 1.752, 13.932], [2.824, 2.283, 14.071], [8.526, 7.091, 16.79], [9.151, 7.61, 14.64], [3.764, 9.726, 15.449], [2.811, 3.289, 12.482], [2.458, 6.929, 16.464]]}, "structure_after_r2SCAN": {"cell_angstrom": [10.5, 10.5, 29.0], "elements": "Si O O Si O O O O O O O O O O Si O O O O Si O Si O Si O O O Si O O Si O Si Si O O O O O Si O O Si Si Si Si Si O O O O O O Si Si O O O Si Si Si Si O O O O O O Si Si O O O O Hf O O Hf Hf O O Hf O O O O O Hf Hf O O Hf Hf O O Hf O O O O O Hf O O O Hf Hf Hf O O Hf O O O Hf O O O O O O O O Hf O Hf Hf Hf Hf O O O O O O O O Hf Hf Hf Hf O O O O Y O Y Y Ga O O O O O Ga O Ga Ga Y O O O O", "tags": "10011111001101001000000010101101100110010001010000011001001111001111100122122122222111111222112121112121222112121222112211221121211122121222111111111111111111111111", "positions_angstrom": [[5.45, 5.203, 9.943], [6.033, 1.217, 6.368], [3.886, 8.082, 8.683], [3.69, 2.899, 11.13], [1.175, 5.761, 13.952], [-0.028, 7.202, 11.924], [9.864, 0.365, 10.173], [6.849, 4.603, 10.469], [4.447, 2.524, 8.094], [1.002, 2.716, 5.331], [2.772, 2.043, 10.092], [7.53, 2.181, 11.081], [8.086, 0.843, 8.053], [1.268, 7.962, 9.661], [3.244, 1.565, 8.624], [6.092, 9.52, 7.9], [4.889, 1.879, 11.491], [9.304, 9.105, 8.102], [6.905, 5.936, 6.096], [1.547, 9.244, 5.934], [5.449, 5.414, 8.346], [9.769, 4.477, 8.563], [0.288, 3.91, 7.463], [2.596, 6.413, 6.058], [6.656, 0.148, 12.319], [10.462, 9.365, 5.655], [7.79, 9.478, 10.2], [6.982, 0.121, 7.07], [2.777, 1.983, 17.389], [4.229, 4.211, 10.392], [2.14, 1.703, 5.946], [9.103, 4.171, 11.879], [6.084, 1.897, 14.95], [4.805, 9.402, 8.871], [7.857, 9.764, 6.001], [8.854, 3.357, 9.289], [4.276, 6.376, 13.884], [8.753, 5.523, 7.873], [1.642, 5.239, 5.459], [1.587, 8.474, 16.201], [5.622, 3.816, 6.195], [9.032, 7.354, 6.039], [8.516, 5.862, 6.309], [6.373, 1.727, 12.06], [4.952, 2.414, 6.543], [10.438, 0.34, 11.711], [9.152, 8.893, 6.467], [4.192, 6.049, 6.038], [2.104, 0.169, 5.394], [2.278, 7.878, 5.352], [9.487, 4.816, 5.448], [1.02, 9.59, 11.718], [2.253, 0.711, 13.856], [5.515, 5.344, 6.711], [2.284, 7.912, 8.435], [5.224, 9.437, 10.431], [2.138, 6.531, 7.612], [2.01, 1.713, 7.582], [8.783, 10.254, 9.132], [1.225, 8.024, 11.246], [2.885, 9.758, 13.932], [8.134, 3.653, 10.71], [3.814, 0.082, 8.462], [1.738, 9.137, 7.538], [0.216, 5.089, 9.731], [0.387, 1.874, 12.091], [5.183, 6.576, 10.694], [2.483, 7.13, 11.738], [6.601, 9.381, 11.265], [0.465, 4.179, 5.873], [3.65, 2.209, 5.596], [6.534, 8.244, 12.421], [7.609, 10.258, 23.33], [2.361, 3.247, 23.347], [9.936, 8.504, 19.374], [2.361, 10.251, 23.335], [4.804, 6.744, 23.396], [4.557, 8.764, 19.403], [6.233, 3.247, 21.856], [10.048, 3.25, 23.393], [7.608, 3.254, 23.323], [0.988, 10.252, 21.864], [10.05, 6.754, 23.387], [1.978, 9.812, 16.937], [8.624, 9.3, 18.174], [6.199, 9.936, 19.682], [4.218, 3.176, 19.77], [3.835, 10.608, 16.805], [7.712, 5.204, 19.091], [2.361, 6.754, 23.346], [4.804, 3.242, 23.391], [0.99, 3.253, 21.872], [4.335, 5.258, 19.558], [1.103, 2.755, 14.801], [10.374, 5.001, 21.578], [6.904, 10.205, 17.582], [2.397, 8.499, 21.384], [5.928, 6.67, 19.834], [3.384, 10.371, 19.199], [1.074, 2.768, 19.685], [7.645, 8.501, 21.379], [8.465, 3.062, 16.699], [10.372, 8.503, 21.572], [5.848, 4.608, 18.431], [2.4, 5.004, 21.391], [8.903, 8.502, 22.961], [3.653, 1.494, 22.969], [9.749, 1.759, 19.196], [2.916, 4.675, 18.07], [7.647, 5.009, 21.374], [2.89, 1.806, 19.433], [4.804, 10.244, 23.394], [7.236, 8.67, 16.139], [10.05, 10.252, 23.386], [8.9, 1.502, 22.958], [7.644, 1.502, 21.372], [10.378, 2.343, 17.37], [8.753, 6.849, 19.004], [10.372, 1.505, 21.574], [5.117, 1.495, 21.572], [0.364, 7.918, 17.216], [6.421, 2.452, 13.483], [5.122, 4.998, 21.581], [3.653, 8.494, 22.969], [8.121, 1.384, 17.884], [4.42, 7.435, 12.283], [8.9, 5.001, 22.961], [1.691, 6.312, 18.075], [6.235, 10.248, 21.861], [8.723, 3.495, 19.307], [6.808, 0.518, 15.351], [0.483, 5.09, 17.067], [2.397, 1.506, 21.384], [5.121, 8.495, 21.578], [1.502, 8.712, 14.53], [7.61, 6.753, 23.34], [0.807, 6.957, 19.741], [0.991, 6.752, 21.869], [6.239, 6.748, 21.866], [3.656, 4.995, 22.974], [1.431, 3.426, 16.681], [3.436, 7.022, 19.065], [8.153, 5.054, 17.095], [5.016, 9.089, 17.53], [8.979, 2.56, 14.919], [4.689, 3.293, 17.101], [5.342, 1.22, 17.587], [0.612, 4.769, 11.722], [7.715, 9.34, 14.126], [0.24, 7.316, 13.743], [4.429, 1.825, 15.129], [3.64, 9.246, 12.639], [6.538, 3.088, 15.966], [3.138, 4.105, 15.464], [9.49, 0.109, 13.092], [2.83, 5.808, 14.76], [10.714, 10.378, 19.751], [10.22, 1.878, 13.824], [2.851, 2.459, 14.096], [8.686, 7.24, 16.69], [9.27, 7.775, 14.633], [3.93, 9.55, 15.14], [2.858, 3.352, 12.456], [2.496, 7.081, 16.272]]}, "run_times": ["melt and quench of 2 cells with the learned potential PET-MAD, 64 runs (164 atoms): 1,965 to 5,488 s each on 4 vCPUs (AMD EPYC, Intel Xeon).", "r²SCAN relaxation, 127 runs (164 atoms): 103 to 983 s each on 16 vCPUs (AMD EPYC, Intel Xeon).", "HSE06 single point, 4 runs (164 atoms): 441 to 606 s each on 16 vCPUs (AMD EPYC)."]}